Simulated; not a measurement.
{"formula": "Ti6FeRu", "space_group": "I4/mmm", "property": "relaxed structure and formation energy", "method": {"name": "r²SCAN", "program": "dft", "known_error": "On magnetic metals in our tests, it missed measured formation enthalpies by 0.08 eV per atom and volumes by 2% on average. Its competing phases and elements may have used any of our builds. Put on one zero, their energies agreed within 0.13 meV per atom in nine of ten, but about one magnetic run in fifty ended in another state."}, "notes": ["A learned potential took the relaxation's first steps, and DFT finished it. No distortion of lower symmetry was looked for, except any that an order of spins or orbitals brings, so the crystal may be unstable against one.", "The hull is built from a list of measured and predicted phases of these elements, in the same method. Most of those were relaxed by a learned potential and then loosely by DFT, which in a few left the potential's cell as it was.", "In our tests the cohesive energies of 22 transition metals missed by 0.4 eV per atom on average, and a compound carries its elements' errors in proportion.", "The states at the Fermi level are averaged over about 0.1 eV.", "A label such as Ti1 counts that element's sites, in the structure's order.", "The formation energy is relative to ω-Ti (lower in r²SCAN than its usual form), ferromagnetic bcc Fe and hcp Ru.", "Our list of phases has no other structure of this formula, so none was compared.", "r²SCAN puts the magnetic metals Cr, Fe and Co too low in energy beside many of their compounds, so one that has been made can seem unstable, most of all where that element is among its competing phases. In our tests, the formation energies of CoSb, Co₂P, Zr₂Co, HfCo₂, FeGe, FeSi and Cr₃Si lay about 0.1 to 0.2 eV per atom above measured ones, but those of Pt's alloys with Cr or Fe (CrPt₃, FePt, FePt₃ and Fe₃Pt) lay about as far below.", "r²SCAN can give a metal moments that are too large, or that the real one lacks, and can choose the wrong order."], "structure": {"cell": {"a": 4.279, "c": 13.492}, "sites": [["Ti", "4e", 0, 0, 0.2482], ["Ti", "8g", 0, 0.5, 0.1106], ["Fe", "2a", 0, 0, 0], ["Ru", "2b", 0, 0, 0.5]], "relaxed_in": "r²SCAN", "before_relaxation": {"source": "a calculated one from the Alexandria database", "space_group": "I4/mmm", "cell": {"a": 4.285, "c": 13.48}, "sites": [["Ti", "4e", 0, 0, 0.2489], ["Ti", "8g", 0, 0.5, 0.1113], ["Fe", "2a", 0, 0, 0], ["Ru", "2b", 0, 0, 0.5]]}}, "values": {"formation_energy_eV_per_atom": -0.211, "energy_above_hull_meV_per_atom": 63, "cohesive_energy_eV_per_atom": 5.09, "band_gap_eV": 0.0, "states_at_fermi_level_per_eV_per_atom": 1.02, "unenhanced_sommerfeld_coefficient_mJ_per_K2_per_mol_of_atoms": 2.4, "density_g_per_cm3": 5.97, "volume_Å3_per_atom": 15.44, "magnetic_order": "antiferromagnetic", "kind_of_order_is_decided_in_this_method": true, "net_moment_μB_per_formula_unit": 0.0, "dimensions_of_bonding": 3, "is_polar": false, "nearest_neighbours_Å": {"Ti–Fe": 2.61, "Ti–Ru": 2.61, "Ti–Ti": 2.83}, "neighbours": {"Ti1": "12 Ti (4 at 2.83, 4 at 2.86 and 4 at 3.03 Å)", "Ti2": "2 Fe at 2.61 Å, 2 Ru at 2.61 Å and 9 Ti at 2.83 to 3.03 Å", "Fe": "8 Ti at 2.61 Å and 4 Ru at 3.03 Å", "Ru": "8 Ti at 2.61 Å and 4 Fe at 3.03 Å"}, "lowest_mixture_of_other_formulas": [{"formula": "Ti4Ru", "space_group": "R-3m", "share_of_atoms": 0.625, "formation_energy_eV_per_atom": -0.348, "structure_is_by_analogy": true}, {"formula": "TiFe", "space_group": "Pm-3m", "share_of_atoms": 0.25, "formation_energy_eV_per_atom": -0.228, "structure_is_from": "the Materials Project"}, {"formula": "Ti", "share_of_atoms": 0.125}], "energy_above_that_mixture_meV_per_atom": 63}, "run_times": {"relaxation_and_ground_state": ["The learned potential PET-OMat, first guess at the structure, which DFT may not use (8 atoms): 17 s on 4 vCPUs (AMD EPYC).", "r²SCAN single point, 7 runs (8 atoms): from 10 s (400 k-points, light settings) to 43 s (800 k-points, spin-polarised) on 4 vCPUs, summing to 2.9 min.", "r²SCAN single point, 9 runs (16 atoms, spin-polarised): from 15 s (200 k-points, light settings) to 61 s (400 k-points) on 16 vCPUs (AMD EPYC), summing to 4.0 min.", "r²SCAN relaxation, 5 runs (spin-polarised): from 12 s (8 atoms, 288 k-points, 5 steps) to 46 s (16 atoms, 144 k-points, 5 steps) on 16 vCPUs (AMD EPYC), summing to 2.3 min.", "r²SCAN single point, 3 runs (8 atoms, spin-polarised, light settings): from 43 s (400 k-points) to 56 s (576 k-points) on 4 vCPUs (Intel Xeon), summing to 2.4 min.", "r²SCAN single point with band energies (16 atoms, 400 k-points, bands at 282 k-points, spin-polarised): 97 s on 16 vCPUs (AMD EPYC).", "Together these used 2.5 vCPU-hours."]}}